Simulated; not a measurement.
{"formula": "La3GeSe2", "space_group": "Immm", "property": "relaxed structure and formation energy", "method": {"name": "r²SCAN+rVV10", "program": "dft", "known_error": "On compounds with a large volume per atom in our tests, it missed measured formation enthalpies by 0.06 eV per atom and volumes by 1.7% on average. Its competing phases and elements may have used any of our builds. Put on one zero, their energies agreed within 0.13 meV per atom in nine of ten, but about one magnetic run in fifty ended in another state."}, "notes": ["A learned potential took the relaxation's first steps, and DFT finished it. No distortion of lower symmetry was looked for, except any that an order of spins or orbitals brings, so the crystal may be unstable against one.", "The hull is built from a list of measured and predicted phases of these elements, in the same method. Most of those were relaxed by a learned potential and then loosely by DFT, which in a few left the potential's cell as it was.", "The states at the Fermi level are averaged over about 0.1 eV.", "A label such as La1 counts that element's sites, in the structure's order.", "The formation energy is relative to double hcp La, diamond Ge and trigonal Se.", "Our list of phases has no other structure of this formula, so none was compared."], "values": {"formation_energy_eV_per_atom": -1.928, "energy_above_hull_meV_per_atom": 0, "cohesive_energy_eV_per_atom": 5.62, "band_gap_eV": 0.0, "states_at_fermi_level_per_eV_per_atom": 0.33, "unenhanced_sommerfeld_coefficient_mJ_per_K2_per_mol_of_atoms": 0.78, "density_g_per_cm3": 6.15, "volume_Å3_per_atom": 29.11, "magnetic_order": "none", "dimensions_of_bonding": 3, "is_polar": false, "nearest_neighbours_Å": {"La–Ge": 3.03, "La–Se": 3.07}, "neighbours": {"La1": "2 Ge at 3.07 Å and 4 Se at 3.09 Å", "La2": "2 Ge at 3.03 Å and 4 Se (2 at 3.07 and 2 at 3.12 Å)", "Ge": "6 La (4 at 3.03 and 2 at 3.07 Å) [octahedron]", "Se": "6 La (2 at 3.07, 2 at 3.09 and 2 at 3.12 Å) [SeLa₆ octahedron]"}, "lowest_mixture_of_other_formulas": [{"formula": "La10Ge3Se7", "space_group": "C2/m", "share_of_atoms": 0.556, "formation_energy_eV_per_atom": -1.968, "structure_is_by_analogy": true}, {"formula": "La8Ge3Se5", "space_group": "R-3m", "share_of_atoms": 0.444, "formation_energy_eV_per_atom": -1.864, "structure_is_by_analogy": true}], "energy_above_that_mixture_meV_per_atom": -6}, "structure": {"cell": {"a": 4.364, "b": 6.133, "c": 13.05}, "sites": [["La", "2a", 0, 0, 0], ["La", "4i", 0, 0, 0.3385], ["Ge", "2d", 0.5, 0, 0.5], ["Se", "4j", 0.5, 0, 0.1674]], "relaxed_in": "r²SCAN+rVV10", "before_relaxation": {"source": "a calculated one from the Open Quantum Materials Database", "space_group": "Immm", "cell": {"a": 4.382, "b": 6.147, "c": 13.063}, "sites": [["La", "2a", 0, 0, 0], ["La", "4i", 0, 0, 0.3377], ["Ge", "2d", 0.5, 0, 0.5], ["Se", "4j", 0.5, 0, 0.167]]}}, "notes_on_the_results": {"notes": ["Through its 4 Se, La1 shares edges with 4 La, and corners with 12 La (La–Se–La 89 to 179°). Through its 4 Se, La2 shares edges with 5 La, and corners with 10 La (La–Se–La 89 to 179°). That count leaves out Ge.", "The relaxed crystal is itself among the listed phases, one from OQMD.", "No lower state came from starting with parallel spins."]}, "run_times": {"relaxation_and_ground_state": ["The learned potential PET-MAD, first guess at the structure, which DFT may not use (6 atoms): 12 s on 4 vCPUs (Intel Xeon).", "r²SCAN+rVV10 single point, 5 runs (6 atoms): from 13 s (200 k-points, light settings) to 22 s (480 k-points) on 4 vCPUs, summing to 80 s.", "r²SCAN+rVV10 relaxation (6 atoms, 240 k-points, 5 steps): 8 s on 16 vCPUs (AMD EPYC).", "r²SCAN+rVV10 single point with band energies (6 atoms, 243 k-points, bands at 220 k-points): 12 s on 16 vCPUs (AMD EPYC).", "Together these used 11 vCPU-minutes."]}}